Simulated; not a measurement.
{"formula": "SiC", "space_group": "F-43m", "property": "a dopant's or impurity's charge states, levels and formation energy", "of": {"defect": "P on C's site"}, "series": ["Guests on C's site in SiC (F-43m)", "P on C's site in different crystals"], "results": {"r²SCAN": {"method": {"name": "r²SCAN supercell at one k-point, searched from several starting structures in PBEsol, corrected for its size, and set against HSE06's band edges, with the energies of the states that are stable or nearly so from a larger supercell of 144 atoms", "program": "VASP 6.6.1 for the supercells and the alignment of the band edges, and our DFT code for the host's permittivities, gap in HSE06 and competing phases, with our own scripts for the search, the relaxations and the size correction", "known_error": "As it's run here, 16 levels of single donors were 0.12 eV from measured ones on average, or 39% of their mean depth. It gave no value for 4 more, which may be the harder ones. The tests of the method as it's run here weren't blind: the calculation, and our rules for which values count, were refined after results on those cases had been seen, though nothing was fitted to them. With earlier builds and no larger supercell, a blind test missed our pass mark on 20 donors, whose depths were 0.15 eV from measured ones on average (75% of the mean depth). Formation energies were checked only for 8 interstitial 3d metals in Si, and were 0.43 eV (16%) from measured ones on average, and mostly too low.", "formation_energies": "They are VASP's, all shifted by under 0.01 eV, which is our DFT code's difference from it on single points at a charge of +1, each with its own elements. That is because VASP's PAW files here are lighter."}, "values": {"host_band_gap_in_HSE06_eV": 2.23, "stable_charges": [1, 0], "further_charges_may_be_stable": true, "transition_levels": [{"charges": "+1/0", "rests_on": "a hydrogen-like model with r²SCAN's band mass", "above_valence_band_eV": 2.19, "below_conduction_band_eV": 0.04, "kind": "shallow donor"}], "formation_energy_with_fermi_level_at_valence_band_top_eV": {"+1": -0.09, "0": 2.09}, "formation_energy_with_fermi_level_in_mid_gap_eV": 1.02, "growth_for_these_energies": {"favours_the_defect": "most", "chemical_potentials_from_elements_at_0_K_eV": {"P": -0.11, "C": -0.34}, "in_equilibrium_with": ["solid SiP from the Materials Project"]}}, "bader_charges": {"method": "Bader's partition of r²SCAN's density in our DFT code, on VASP's structures and spins, in units of e. They are usually much smaller than formal charges.", "by_the_cell's_charge": {"+1": {"guest": -2.16, "atom_that_it_replaces": -2.89, "nearest_neighbours": [{"element": "Si", "count": 4, "mean_charge": 2.84, "in_the_perfect_crystal": 2.89}]}}}, "second_code": {"method": "Our DFT code repeated the stable states in r²SCAN as single points on VASP's structures and spins, with its own PAW files and its own energies of the elements. It then searched each for a lower electronic state, with the spin free and the atoms held. The structures, the band edges, any change in a larger supercell and any hydrogen-like estimate are taken from the first calculation, so those aren't checked.", "formation_energy_from_the_elements_in_mid_gap": {"VASP_eV": 1.25, "dft_eV": 1.25, "difference_as_percent": -0.2}, "search_by_charge": {"+1": "It found no state more than 0.05 eV lower."}}}, "HSE06": {"method": {"name": "HSE06 supercell at one k-point, with the atoms relaxed from where r²SCAN left them after a search in PBEsol, and corrected for its size, with r²SCAN's changes of energy in a larger supercell of 144 atoms", "program": "Our DFT code, after the semilocal runs in VASP 6.6.1, with our own scripts for the search, the relaxations and the size correction", "known_error": "As it's run here, 19 levels of single donors were 0.10 eV from measured ones on average, or 32% of their mean depth. It gave no value for 1 more, which may be the harder ones. The tests of the method as it's run here weren't blind: the calculation, and our rules for which values count, were refined after results on those cases had been seen, though nothing was fitted to them. With an earlier build of VASP, no larger supercell and the atoms held, a blind test missed our pass mark on 20 donors, whose depths were 0.13 eV from measured ones on average (59% of the mean depth)."}, "values": {"host_band_gap_eV": 2.23, "stable_charges": [1, 0], "further_charges_may_be_stable": true, "transition_levels": [{"charges": "+1/0", "rests_on": "a hydrogen-like model with r²SCAN's band mass", "above_valence_band_eV": 2.19, "below_conduction_band_eV": 0.04, "kind": "shallow donor"}]}}, "DD-RSH-CAM": {"method": {"name": "DD-RSH-CAM supercell at one k-point, with the atoms relaxed from where r²SCAN left them after a search in PBEsol, and corrected for its size, with r²SCAN's changes of energy in a larger supercell of 144 atoms", "program": "Our DFT code, after the semilocal runs in VASP 6.6.1, with our own scripts for the search, the relaxations and the size correction", "known_error": "As it's run here, 20 levels of single donors were 0.15 eV from measured ones on average, or 50% of their mean depth, and mostly too deep. The tests of the method as it's run here weren't blind: the calculation, and our rules for which values count, were refined after results on those cases had been seen, though nothing was fitted to them. With an earlier build of VASP, no larger supercell and the atoms held, a blind test missed our pass mark on 17 donors, whose depths were 0.19 eV from measured ones on average (79% of the mean depth)."}, "values": {"host_band_gap_eV": 2.44, "stable_charges": [1, 0], "further_charges_may_be_stable": true, "transition_levels": [{"charges": "+1/0", "rests_on": "a hydrogen-like model with r²SCAN's band mass", "above_valence_band_eV": 2.4, "below_conduction_band_eV": 0.04, "kind": "shallow donor"}]}}}, "agreement": "The functionals r²SCAN, HSE06 and DD-RSH-CAM agree that this defect can turn positive (a donor level), and that it is stable at a charge of +1 and 0. A level counts here however deep it is, and needn't dope the crystal. Further charges may be stable in each. The one level that can be compared is (+1/0): r²SCAN, HSE06 and DD-RSH-CAM make it shallow by the same hydrogen-like model, and differ by under 1% of the gap. These results aren't independent: the hybrids start from r²SCAN's structures and spins, or from each other's, and try no other charge, and r²SCAN takes HSE06's band edges.", "formation_energy_from_the_elements_in_mid_gap": {"about": "The guest comes from its element at 0 K, and any atom that it replaces returns to its own, so no compound limits their chemical potentials. The Fermi level is in the middle of HSE06's gap, and each method has its own lowest charge there. The elements have r²SCAN's structures and magnetic orders in each method, but for weak moments and moves worth under 0.05 eV, and any change that r²SCAN found in a larger supercell is added in each. Unless it's noted otherwise, the r²SCAN and rev-vdW-DF2 values are VASP's, shifted by our DFT code's difference from it on single points in r²SCAN. The HSE06 value comes from the same code and supercells as its levels, with no dispersion forces. The rev-vdW-DF2 value comes from single points in VASP on r²SCAN's structures and spins, at each charge within 0.5 eV of the lowest in r²SCAN. HSE06's and rev-vdW-DF2's formation energies haven't been checked against measurements.", "r²SCAN": {"program": "VASP, shifted towards our DFT code", "charge": 1, "energy_eV": 1.25}, "HSE06": {"program": "our DFT code", "charge": 1, "energy_eV": 1.18, "by_charge_with_fermi_level_at_valence_band_top_eV": {"+1": 0.07}}, "rev-vdW-DF2": {"program": "VASP, shifted towards our DFT code", "charge": 1, "energy_eV": 1.37}, "agreement": {"on_the_sign": "they agree", "spread_eV": 0.19, "spread_as_percent_of_the_mean_size": 15}}, "explaining_quantities": {"about": "These are for the first supercell, and the charges that came out stable, except those whose energy is only an estimate. Each functional relaxes from the last one's structure, and stops once it's predicted to gain under 8 meV more (16 in r²SCAN, after its first step), so distances may be a few hundredths of an Å off its own minimum, or still the last one's. One k-point can split bonds that should be equal, by as much as 6% for a soft centre in a narrow gap, and so a splitting of that size doesn't show a real distortion. A guest's move off its site may be false too. Orbitals are Kohn–Sham ones at the supercell's one k-point, which misses the band edges, and count from that functional's own valence-band top with no correction for the cell's charge, so they aren't transition levels. The nearest atoms needn't all be bonded.", "host_band_edges_on_r²SCAN's_structure_with_the_mean_potentials_aligned": {"r²SCAN": {"valence_band_top_eV": 0.0, "conduction_band_bottom_eV": 1.72}, "HSE06": {"valence_band_top_eV": -0.49, "conduction_band_bottom_eV": 1.74}}, "host_static_permittivity_in_r²SCAN_principal_values": [9.9, 9.9, 9.9], "r²SCAN": {"moments_and_shares": "within VASP's atomic spheres", "nearest_atoms_of_the_replaced_atom_Å": {"Si": [1.89, 1.89, 1.89, 1.89]}, "by_charge": {"+1": {"no_atom_moved_in_this_functional": true, "nearest_atoms_Å": {"Si": [2.15, 2.15, 2.15, 2.15]}, "guest_off_its_site_Å": 0.0, "largest_move_of_a_host_atom_Å": 0.26, "the_cell's_moment_μB": 0, "highest_filled_orbital": {"eV": -0.16, "percent_on_the_guest": 3}, "lowest_empty_orbital": {"eV": 2.24, "percent_on_the_guest": 3}}}}, "HSE06": {"moments_and_shares": "Hirshfeld's and Voronoi's, in our DFT code", "nearest_atoms_of_the_replaced_atom_Å": {"Si": [1.89, 1.89, 1.89, 1.89]}, "by_charge": {"+1": {"no_atom_moved_in_this_functional": true, "nearest_atoms_Å": {"Si": [2.15, 2.15, 2.15, 2.15]}, "guest_off_its_site_Å": 0.0, "largest_move_of_a_host_atom_Å": 0.26, "the_cell's_moment_μB": 0, "highest_filled_orbital": {"eV": -0.17, "percent_on_the_guest": 3}, "lowest_empty_orbital": {"eV": 2.77, "percent_on_the_guest": 2}}}}, "DD-RSH-CAM": {"moments_and_shares": "Hirshfeld's and Voronoi's, in our DFT code", "nearest_atoms_of_the_replaced_atom_Å": {"Si": [1.89, 1.89, 1.89, 1.89]}, "by_charge": {"+1": {"no_atom_moved_in_this_functional": true, "nearest_atoms_Å": {"Si": [2.15, 2.15, 2.15, 2.15]}, "guest_off_its_site_Å": 0.0, "largest_move_of_a_host_atom_Å": 0.26, "the_cell's_moment_μB": 0, "highest_filled_orbital": {"eV": -0.18, "percent_on_the_guest": 3}, "lowest_empty_orbital": {"eV": 3.01, "percent_on_the_guest": 2}}}}}, "structure": {"host": {"relaxed_in": "r²SCAN", "relaxed_by": "our DFT code", "cell": {"a": 4.357}, "sites": [["Si", "4a", 0, 0, 0], ["C", "4c", 0.25, 0.25, 0.25]], "starting_structure": "a measured one from the Crystallography Open Database"}, "defect_in_r²SCAN": {"supercell_vectors_Å": [[0.0, -4.357, 8.713], [8.713, 0.0, 4.357], [-4.357, 8.713, 0.0]], "the_16_nearest_atoms_from_the_guest_by_charge_Å": {"+1": [["Si", -1.24, -1.24, -1.24], ["Si", -1.24, 1.24, 1.24], ["Si", 1.24, 1.24, -1.24], ["Si", 1.24, -1.24, 1.24], ["C", 2.21, 0.0, -2.22], ["C", 0.0, 2.22, 2.21], ["C", -2.21, 0.0, 2.22], ["C", -2.22, -2.21, 0.0], ["C", 2.22, 2.21, 0.0], ["C", 0.0, -2.22, -2.21], ["C", 2.22, 0.0, 2.21], ["C", 0.0, -2.21, 2.22], ["C", 2.21, -2.22, 0.0], ["C", -2.22, 2.22, 0.0], ["C", 0.0, 2.22, -2.22], ["C", -2.22, 0.0, -2.22]]}}}, "notes": {"on all the methods": ["Charges from +1 to −1 were calculated, in a supercell of 72 atoms whose images lie 9.7 Å apart. There, at one mean-value k-point, away from Γ, VASP relaxed 13 defect structures with PBEsol, and then, with r²SCAN, the best at each charge that the defect held. A relaxation stops, often at its first step in the second functional, once it is predicted to gain under 4 meV more in the first or 8 meV in the second (16 after its first step), and that gain is counted. One that runs out of steps may have up to 50 meV left. The size correction (after Kumagai and Oba) uses a static permittivity of 9.9. Of the structures in PBEsol, 4 began from random distortions, at a charge of +1. Where PBEsol left other forms near the best there, the lowest few were relaxed in r²SCAN too. That stage found no clearly lower state that is counted.", "At a charge of +1, it has 4 Si at 2.15 Å, where C had 4 Si at 1.89 Å.", "At a charge of −1 the extra electrons spread widely from each of the search's usual starting structures that settled in PBEsol, whose conduction band lies too low. So three distorted starting structures were relaxed again at a k-point where that band lies 0.87 eV higher. None gave a settled structure with those electrons localised in the gap. A DX centre isn't ruled out.", "Only the nearest neighbours are listed, so longer bonds may be left out.", "Every value leaves out spin–orbit coupling, which in r²SCAN hardly changes the host's gap.", "The host was relaxed with its symmetry kept. On a coarser k-mesh that both codes took, VASP's gap with the supercell's PAW files differs from our DFT code's in HSE06 by +0.004 eV (+0.2%), and in DD-RSH-CAM by +0.025 eV (+1.0%).", "DD-RSH-CAM's share of exact exchange comes from the electronic permittivity in r²SCAN, and wasn't made self-consistent. Fitted to the screening in the random-phase approximation on r²SCAN's bands, its inverse range is 1.45 Å⁻¹.", "The search can still miss a lower structure. In 91 settled defects of a random sample, twelve further random starting structures at each charge that they held lowered the least energy at some Fermi level by over 0.1 eV in 11, in r²SCAN's first supercell. The median of those falls was 0.4 eV (17% of the gap), and the largest 1.9 eV. Counting unstable charges too, 27 of 424 states fell by over 0.1 eV. This record's values include no such further random structures.", "To scale any error here, 0.1 eV is 4.5% of this crystal's gap in HSE06. The tests and other runs of ours that the methods' notes cite mostly used earlier builds of the programs."], "on r²SCAN": ["Aligned by the mean electrostatic potential, HSE06's valence-band top lies 0.49 eV below r²SCAN's, and its conduction-band bottom 0.01 eV above r²SCAN's, whose gap is 1.72 eV with the supercell's settings. Unless it is said below, a deep level stays put while those edges move, so its depth changes by that edge's shift.", "With r²SCAN, VASP also relaxed the states that are stable or nearly so in a larger supercell, of 144 atoms whose images lie 12.7 Å apart, and corrected them likewise. That changed their energies by −0.05 eV at +1. The results include those changes, while the structures are the first cell's. Any other charge takes the change of the nearest one that was repeated. Counting from the valence-band top, the first cell alone gave (+1/0) shallow, about 0.041 eV from the conduction-band bottom by a hydrogen-like model.", "The level (+1/0) is shallow: no deeper state of its electron was found by a search that began in PBEsol, and a hydrogen-like model with a calculated band mass of 0.29 free-electron masses binds it by roughly 0.041 eV.", "With the Fermi level less than 0.09 eV above the valence-band top its energy is below zero, so it would form until it had pushed the Fermi level back.", "The supercell's shape and volume were held, and the strain around this P reaches its images, so the formation energies may be too high or too low.", "The chemical potentials rest on energies at 0 K in r²SCAN, by our DFT code, of the elements, the host and any competing phases, each relaxed within its symmetry and searched for lower magnetic states in small cells. Those phases were picked from lists of known and predicted crystals by earlier calculations and learned potentials' estimates, so one may have been missed. Unmeasured cells that seem to be only the host with a little of the guest weren't counted.", "The formation energy depends only on the difference between the two chemical potentials, and other pairs may give the same."], "on HSE06": ["Our DFT code then relaxed the perfect cell and two of the defect's structures in HSE06, on the same lattice. The perfect cell's atoms hardly moved. The valence-band top is the perfect cell's highest level, moved by HSE06's step from its k-point to the true top, and the gap of 2.2 eV is HSE06's by our DFT code.", "At each structure's end our DFT code searched for a lower electronic state, with the net spin free. The atoms were held in that search, so it can miss a state that is lower only once they have moved. For the states that count it found none more than 0.03 eV lower.", "With r²SCAN, VASP also relaxed the states that are stable or nearly so in a larger supercell, of 144 atoms whose images lie 12.7 Å apart, and corrected them likewise. That changed their energies by −0.05 eV at +1. HSE06 wasn't run in that cell, and its energies at those charges are given the same changes. Any other charge takes the change of the nearest one that was repeated.", "As the Fermi level rises through the gap, the defect's charge goes from +1 to 0. (+1/0) is shallow: no deeper state of its electron was found, and a hydrogen-like model with a calculated band mass of 0.29 free-electron masses binds it by roughly 0.041 eV. No negative state was found to be stable in the gap.", "Counting from the valence-band top, the study from r²SCAN's energies, in the same gap, has (+1/0) shallow, about 0.041 eV from the conduction-band bottom by a hydrogen-like model.", "In HSE06 some of the charge is in a band at a charge of 0, so that state is left out.", "The defect's own relaxation in HSE06 gained 0.00 eV at +1.", "These further numbers aren't settled. A state at a charge of 0 isn't counted, since some of the charge is in a band. If it is counted, then by HSE06's own states, at +1 and 0, (+1/0) lies 0.20 eV inside the conduction band. The energy of so spread an electron depends on the cell. At its one k-point, the perfect crystal's lowest empty level lies 0.73 eV above the conduction-band bottom, and the electron gains up to 0.18 eV by exchange with itself.", "A shallow level's depth isn't the hybrid's own, since the model takes the mass and permittivity that the study in r²SCAN used."], "on DD-RSH-CAM": ["Our DFT code then relaxed the perfect cell and two of the defect's structures in DD-RSH-CAM, on the same lattice. The perfect cell's atoms hardly moved. The valence-band top is the perfect cell's highest level, moved by DD-RSH-CAM's step from its k-point to the true top, and the gap of 2.4 eV is DD-RSH-CAM's by our DFT code. DD-RSH-CAM's share of exact exchange falls from 100% at short range to 15% at long range, which is the inverse of the crystal's electronic permittivity, and is half way between at 0.3 Å.", "At each structure's end our DFT code searched for a lower electronic state, with the net spin free. The atoms were held in that search, so it can miss a state that is lower only once they have moved. For the states that count it found none more than 0.03 eV lower.", "With r²SCAN, VASP also relaxed the states that are stable or nearly so in a larger supercell, of 144 atoms whose images lie 12.7 Å apart, and corrected them likewise. That changed their energies by −0.05 eV at +1. DD-RSH-CAM wasn't run in that cell, and its energies at those charges are given the same changes. Any other charge takes the change of the nearest one that was repeated.", "As the Fermi level rises through the gap, the defect's charge goes from +1 to 0. (+1/0) is shallow: no deeper state of its electron was found, and a hydrogen-like model with a calculated band mass of 0.29 free-electron masses binds it by roughly 0.041 eV. No negative state was found to be stable in the gap.", "Counting from the valence-band top, the study from r²SCAN's energies, in HSE06's gap of 2.2 eV, has (+1/0) shallow, about 0.041 eV from the conduction-band bottom by a hydrogen-like model.", "In DD-RSH-CAM some of the charge is in a band at a charge of 0, so that state is left out.", "The defect's own relaxation in DD-RSH-CAM gained 0.00 eV at +1.", "These further numbers aren't settled. A state at a charge of 0 isn't counted, since some of the charge is in a band. If it is counted, then by DD-RSH-CAM's own states, at +1 and 0, (+1/0) lies 0.05 eV inside the conduction band. The energy of so spread an electron depends on the cell. At its one k-point, the perfect crystal's lowest empty level lies 0.74 eV above the conduction-band bottom, and the electron gains up to 0.31 eV by exchange with itself.", "A shallow level's depth isn't the hybrid's own, since the model takes the mass and permittivity that the study in r²SCAN used."]}, "run_times": ["HSE06 single point, with a search for lower states, in our DFT code (72 atoms): 85 s on 8 vCPUs (AMD EPYC).", "HSE06 relaxation, with a search for lower states, in our DFT code (72 atoms): 34 s on 8 vCPUs (AMD EPYC).", "HSE06 band edges of the host in our DFT code (2 atoms): 5 s on 16 vCPUs (AMD EPYC).", "HSE06 relaxation, with a search for lower states, in our DFT code, 2 runs (72 atoms): 13 to 15 s each on one H200.", "DD-RSH-CAM single point, with a search for lower states, in our DFT code (72 atoms): 107 s on 8 vCPUs (AMD EPYC).", "DD-RSH-CAM relaxation, with a search for lower states, in our DFT code (72 atoms): 48 s on 8 vCPUs (AMD EPYC).", "DD-RSH-CAM band edges of the host in our DFT code (2 atoms): 7 s on 16 vCPUs (AMD EPYC).", "DD-RSH-CAM relaxation, with a search for lower states, in our DFT code, 2 runs (72 atoms): 18 to 26 s each on one H200.", "HSE06 single point of a reference in our DFT code, 2 runs (4 atoms): 16 s each on 8 vCPUs (AMD EPYC).", "r²SCAN single point, with a search for lower states, in our DFT code, 2 runs (72 atoms): 25 to 36 s each on 8 vCPUs (AMD EPYC).", "r²SCAN single point of a reference in our DFT code, 2 runs (4 atoms): 3 to 4 s each on 8 vCPUs (AMD EPYC)."]}